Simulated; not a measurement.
{"formula": "Al2SiTe", "space_group": "I-42d", "property": "point defect", "of": {"defect": "Ti on Al's site"}, "method": {"name": "HSE06 supercell at one k-point, with the atoms held where r²SCAN+rVV10 left them after a search in PBEsol, and corrected for its size", "program": "VASP 6.6.1, with our DFT code for the band gap and the permittivities, and pydefect 0.10.1 for the correction"}, "notes": ["Charges from +1 to −1 were calculated, in a supercell of 48 atoms whose images lie 11.1 Å apart. There, at one mean-value k-point, away from Γ, VASP relaxed eleven defect structures with PBEsol, and then, with r²SCAN+rVV10, the best at each charge that the defect held. A relaxation stops, often at its first step in the second functional, once it is predicted to gain under 4 meV more in the first or 8 meV in the second, and that gain is counted. One that runs out of steps may have up to 50 meV left. The size correction (after Kumagai and Oba) uses a static permittivity of 11.5 to 12.1 by axis.", "Where Ti has a partly filled d or f shell, its levels are less sure, since its structures and spins come from semilocal functionals, and a hybrid too can misplace such a shell.", "Each charge's spin was chosen at a k-point that splits degenerate levels, and in PBEsol unless another came close there, so a higher one may be the true one. Only the nearest neighbours are listed, so longer bonds may be left out.", "The remaining notes are on the crystal's structure and ground state.", "The gap in r²SCAN+rVV10 is typically 20 to 30% too narrow, by our tests.", "With spin–orbit coupling a gap in r²SCAN+rVV10 is usually too narrow, so it needn't be nearer the real one than the gap without."], "values": {"host_band_gap_eV": 1.58, "stable_charges": [1, 0, -1], "transition_levels": [{"charges": "+1/0", "above_valence_band_eV": 0.34, "below_conduction_band_eV": 1.24}, {"charges": "0/-1", "above_valence_band_eV": 1.25, "below_conduction_band_eV": 0.33}]}, "structure": {"cell": {"a": 5.941, "c": 11.883}, "sites": [["Al", "8d", 0.2047, 0.25, 0.125], ["Si", "4a", 0, 0, 0], ["Te", "4b", 0, 0, 0.5]], "relaxed_in": "r²SCAN+rVV10", "starting_structure": "a calculated one from the Alexandria database"}, "ground_state": {"method": "r²SCAN+rVV10", "program": "our DFT code", "energy_above_hull_meV_per_atom": 41, "magnetic_order": "none"}, "notes_on_the_results": {"notes": ["VASP then ran HSE06 on three of the defect's structures and on the perfect cell, with the atoms held. Those are the states that were stable in r²SCAN or might become so, with any other spin that lay lowest in PBEsol but that neither of the two could hold, and the hybrid hasn't tested any other charge. The valence-band top is the perfect cell's highest level, moved by r²SCAN's step from its k-point to the true top, and the gap of 1.6 eV is HSE06's by our DFT code. These values leave out spin–orbit coupling, which narrows the ground state's gap by 0.12 eV.", "As the Fermi level rises through the gap, the defect's charge goes from +1 to 0, then −1. (+1/0) lies 0.34 eV above the valence-band top and 1.24 eV below the conduction-band bottom. (0/−1) lies 1.25 eV above the valence-band top and 0.33 eV below the conduction-band bottom.", "Counting from the valence-band top, the study from r²SCAN+rVV10's energies, in the same gap, has (+1/0) at 0.63 eV; (0/−1) at 1.27 eV.", "At a charge of +1, it has 2 Si at 2.48 Å and 2 Te at 2.71 Å, where Al had 2 Si at 2.43 Å and 2 Te at 2.74 Å. At a charge of 0, with one unpaired electron and 90% of the atoms' spin on one Ti, it has 2 Si at 2.51 Å and 2 Te at 2.75 Å, where Al had 2 Si at 2.43 Å and 2 Te at 2.74 Å. At a charge of −1, with two unpaired electrons and 92% of the atoms' spin on one Ti, it has 2 Si at 2.54 Å and 2 Te at 2.77 Å, where Al had 2 Si at 2.43 Å and 2 Te at 2.74 Å."], "on_the_method": {"known_error": "Twenty donors' levels were 0.13 eV from measured ones on average, but the eight deeper than 0.1 eV were 0.3 off and the worst 1.2."}}, "run_times": {"this_property": ["Our DFT code, r²SCAN single point, 2 runs (8 atoms): 4 s (75 k-points) and 9 s (200 k-points) on 4 vCPUs.", "Our DFT code, r²SCAN single point with band energies, 3 runs (8 atoms, 75 k-points): from 5 s (bands at 6 k-points) to 8 s (bands at 22 k-points) on 4 vCPUs, summing to 20 s.", "Our DFT code, HSE06 single point with band energies (8 atoms, 75 k-points, bands at 3 k-points): 58 s on 16 vCPUs (AMD EPYC).", "Our DFT code, r²SCAN single point with band energies (8 atoms, 5×5×5 k-mesh, bands at 4 k-points): 7 s on 4 vCPUs (AMD EPYC).", "Our DFT code, r²SCAN DFPT Γ-point phonons, permittivity and Born charges with their ground state (8 atoms, 147 k-points, 8×8×8 k-mesh for the density and further k-points of its own for the field's response): 28 s on 16 vCPUs (AMD EPYC).", "pydefect, finite-size charge corrections, 13 runs: 2 to 3 s each on 4 vCPUs, summing to 30 s.", "Its runs, timed or not, include those on the perfect crystal, and the semilocal search for the defect's structures."]}}